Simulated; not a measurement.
{"formula": "Ca3Al3NbSi2O14", "space_group": "P321", "property": "refractive index and optical absorption", "method": {"name": "r²SCAN by independent particles, moved to HSE06's gap, without excitons, local fields, phonons or spin–orbit coupling", "program": "dft", "known_error": "In our tests on 54 crystals with direct gaps over 1.2 eV, it missed the refractive index measured below the gap by 3% on average, while Abbe numbers were about a quarter too high, and absorption near the edge was often only half the measured."}, "notes": ["The onsets share the error of HSE06's gap. In our tests on 35 oxides of early transition metals to which it gave over 4 eV, HSE06's gap was always wider than the measured one, mostly an edge of absorption, by 1.0 eV on average.", "The remaining notes are on the crystal's structure and ground state.", "In a wide-gap oxide of Ti, V, Nb, Ta, Mo or W, the gap in r²SCAN is typically 0 to 15% below the measured edge of absorption, by our tests."], "values": {"refractive_index_at_long_wavelengths": 1.76, "electronic_permittivity": 3.09, "refractive_index_at_589_nm": 1.78, "refractive_index_at_589_nm_by_polarisation": {"across c": 1.77, "along c": 1.81}, "birefringence_at_long_wavelengths": 0.032, "birefringence_at_589_nm": 0.036, "abbe_number": 47, "onset_of_direct_absorption_at_1_per_μm_eV": 5.68, "onset_above_band_gap_eV": 0.09, "onset_of_direct_absorption_at_10_per_μm_eV": 5.68, "direct_absorption_at_589_nm_per_μm": 0, "efficiency_of_an_ideal_solar_cell_0.5_μm_thick_by_direct_absorption_percent": 0.0}, "structure": {"cell": {"a": 8.01, "c": 4.912}, "sites": [["Ca", "3e", 0.4232, 0, 0], ["Al", "3f", 0.7435, 0, 0.5], ["Nb", "1a", 0, 0, 0], ["Si", "2d", "1/3", "2/3", 0.4558], ["O", "2d", "1/3", "2/3", 0.7812], ["O", "6g", 0.0904, 0.2269, 0.7579], ["O", "6g", 0.155, 0.6835, 0.3197]], "relaxed_in": "r²SCAN", "starting_structure": "a calculated one from the Materials Cloud three-dimensional crystals database, as copied in the data set Massive Atomic Diversity"}, "ground_state": {"method": "r²SCAN", "program": "dft", "energy_above_hull_meV_per_atom": 17, "magnetic_order": "none"}, "notes_on_the_results": {"notes": ["Every transition is moved up by 1.14 eV, which makes the least direct gap 5.68 eV, as in HSE06. The band gap in HSE06 is 5.60 eV, and without phonons nothing is absorbed between the two.", "The transition across r²SCAN's least direct gap, at M, is weak: its Kane energy 2|p|²/m is 0.77 eV, as a mean over polarisations (0.00 across c and 2.3 along c). The first transition at that point whose mean Kane energy is 1 eV or more lies 1.57 eV higher. But absorption is strong just above that gap, so the transition across the least direct gap doesn't describe the edge.", "The polarisations' onsets lie close together: their spread, from where one reaches 1 per μm to where all do, is 0.07 eV.", "Up to 13 eV, the mean ε₂, smoothed, has peaks of 2.0 at 6.2 eV, 1.4 at 7.7 eV and 4.3 at 10.7 eV."]}, "run_times": {"this_property": ["HSE06 single point with band energies (23 atoms, 36 k-points, bands at 5 k-points): 1.7 min on 16 vCPUs (Intel Xeon).", "r²SCAN single point with independent-particle optics, 2 runs (23 atoms, 72 k-points): 16 s (1 k-point for the optics, 61 empty bands) and 8.0 min (83 empty bands) on 4 vCPUs.", "Together these used 61 vCPU-minutes."]}}